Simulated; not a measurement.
{"formula": "Nb2S3", "space_group": "P2_1/m", "property": "plasma frequency and Fermi velocity", "method": {"name": "r²SCAN", "program": "The DFT code and BoltzTraP2 26.3.1", "known_error": "In our tests on 28 metals, its plasma frequencies missed the measured ones by 13% in the median and were mostly too high, most of all in the magnets Fe and FeSn, at 1.7 and 2.6 times the measured."}, "notes": ["BoltzTraP2 interpolated the bands from 855 irreducible k-points. The sums over the Fermi surface are at 300 K, without spin–orbit coupling. The plasma frequency is Drude's, unscreened. All electrons are taken to have one mean free path λ, which isn't calculated. Correlations that make electrons heavier are left out.", "These are the figures of the magnetic order that is given, and can change much with that order."], "caution": "The crystal's structure or ground state is in some doubt; see the notes after the results.", "structure": {"cell": {"a": 6.225, "b": 3.377, "c": 8.883, "beta": 102.77}, "sites": [["Nb", "2e", 0.1207, 0.25, 0.1362], ["Nb", "2e", 0.3145, 0.25, 0.5077], ["S", "2e", 0.5224, 0.25, 0.3031], ["S", "2e", 0.7377, 0.25, 0.0131], ["S", "2e", 0.9625, 0.25, 0.6565]], "relaxed_in": "r²SCAN", "starting_structure": "a calculated one from the Open Quantum Materials Database"}, "values": {"plasma_frequency_eV": 2.08, "rms_fermi_velocity_1e5_m_per_s": 2.71, "resistivity_times_mean_free_path_1e-16_ohm_m2": 36.0, "lowest_plasma_frequency_eV": 0.64, "highest_plasma_frequency_eV": 2.86, "resistivity_times_mean_free_path_along_best_axis_1e-16_ohm_m2": 21.3, "resistivity_times_mean_free_path_along_worst_axis_1e-16_ohm_m2": 213, "spin_polarisation_of_current_percent": 15}, "ground_state": {"method": "r²SCAN", "program": "dft", "energy_above_hull_meV_per_atom": 80, "magnetic_order": "ferromagnetic", "kind_of_order_is_decided_in_this_method": false}, "notes_on_the_results": {"notes": ["The plasma frequency is 2.86 eV along b, 2.09 at 26° from the normal to the ab plane and 0.64 at 26° from a, with a root mean square of 2.08.", "The resistivity times λ is 21.3 × 10⁻¹⁶ Ω m² along b, 31.5 at 27° from the normal to the ab plane and 213 at 27° from a, with a harmonic mean of 36.0.", "The mean plasma frequency is 1.57 eV for the majority spin and 1.36 eV for the minority spin, which add in squares. In these sums the two spins have 0.30 and 0.11 states per eV and atom, with root-mean-square velocities of 2.40 and 3.39 × 10⁵ m/s. With one relaxation time, the current's spin polarisation is 15%, in favour of the majority spin.", "The remaining notes are on the crystal's structure and ground state.", "The crystal lies 80 meV per atom above another structure of this formula, one from our own calculations in space group P6_322.", "The magnetic order is undecided, since the lowest states are too close to rank with confidence. DFT often gives a metal weak moments that the real one lacks, so this one's may not be real."]}, "run_times": {"this_property": ["r²SCAN single point with band energies, 5 runs (10 atoms, 480 k-points, spin-polarised): from 17 s (bands at 116 k-points) to 38 s (bands at 855 k-points) on 16 vCPUs (AMD EPYC), summing to 2.1 min.", "BoltzTraP2, band interpolation and Boltzmann transport, 3 runs (10 atoms): from 4 s (10 bands, 116 irreducible k-points) to 6 s (10 bands, 855 irreducible k-points) on 4 vCPUs (AMD EPYC), summing to 14 s.", "Together these used 35 vCPU-minutes."]}}